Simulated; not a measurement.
{"formula": "SrAgSb2", "space_group": "Pnma", "property": "Mössbauer parameters", "of": {"nucleus": "121Sb"}, "method": {"name": "r²SCAN+rVV10", "program": "dft", "known_error": "In our tests its isomer shifts missed 16 measured ones by 0.5 mm/s on average, and its quadrupole couplings missed 83 measured ones of various elements, three of them Sb's, by 10% in the median."}, "notes": ["The parameters are for atoms at rest. Velocities are for the γ ray of 37.13 keV. The coupling is eQVzz, for the ground level's tabulated quadrupole moment Q of −543 mb (Stone, IAEA, INDC(NDS)-0833, 2021). A site's number counts its element's sites in the structure's order.", "The isomer shift is against InSb, from the density at the nucleus by a straight line that is fitted to the measured shifts of 16 sites. In our tests that line put InSb itself at +0.47 mm/s, and not at zero. How well it ranks similar crystals hasn't been tested.", "Spin–orbit coupling is left out, which can move the gradients at and beside Sb. In our tests it moved some heavy elements' by next to nothing, and Bi's in Bi₂Se₃ by over half."], "caution": "Some of these results are doubtful; see the notes after them.", "structure": {"cell": {"a": 21.918, "b": 4.46, "c": 4.565}, "sites": [["Sr", "4c", 0.1234, 0.25, 0.2165], ["Ag", "4c", 0.2511, 0.25, 0.7173], ["Sb", "4c", 0.0023, 0.25, 0.7065], ["Sb", "4c", 0.3271, 0.25, 0.2172]], "relaxed_in": "r²SCAN+rVV10", "starting_structure": "a calculated one from the Alexandria database"}, "values": {"sites": {"Sb1": {"isomer_shift_mm_per_s": -1.52, "quadrupole_coupling_mm_per_s": 15.07, "Vzz_1e21_V_per_m2": -34.4, "asymmetry": 0.29, "Vzz_axis": "along a"}, "Sb2": {"isomer_shift_mm_per_s": 0.3, "quadrupole_coupling_mm_per_s": -4.09, "Vzz_1e21_V_per_m2": 9.32, "asymmetry": 0.16, "Vzz_axis": "along a"}}, "mean_isomer_shift_mm_per_s": -0.61}, "ground_state": {"method": "r²SCAN+rVV10", "program": "dft", "energy_above_hull_meV_per_atom": 62, "magnetic_order": "none"}, "notes_on_the_results": {"notes": ["At Sb2, a coarser mesh of k-points changes the quadrupole coupling by 0.34 mm/s.", "By Löwdin's projections, Sb1's valence shell holds 1.66 s and 3.35 p electrons, of which the p orbital along the axis of Vzz holds 1.38 electrons, and the two across it 0.99 each on average; Sb2's valence shell holds 1.58 s and 3.86 p electrons, of which the p orbital along the axis of Vzz holds 1.24 electrons, and the two across it 1.31 each on average. These counts move charge from anions to cations, so they compare only between sites with like neighbours, and to about 0.03 electron. In our tests such counts followed large changes of a gradient, but not always those of about 10%. In a few test crystals an s electron was worth about −19 mm/s of shift, and a p electron +1."]}, "run_times": {"this_property": ["r²SCAN+rVV10 single point with electric field gradients, 2 runs (16 atoms): 28 s (216 k-points) and 53 s (392 k-points) on 16 vCPUs (Intel Xeon).", "r²SCAN+rVV10 single point (16 atoms, 216 k-points): 45 s on 16 vCPUs (Intel Xeon).", "Together these used 34 vCPU-minutes."]}}